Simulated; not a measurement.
{"formula": "CaLaAl3O7", "space_group": "Cmm2", "property": "phonon spectrum", "method": {"name": "harmonic phonons by finite displacements in r²SCAN", "program": "The DFT code for the forces and phonopy 4.13 for the interpolation, with our own scripts for the force constants and sums", "known_error": "In our tests of r²SCAN on insulators without moments, the highest optical frequency at Γ, without any longitudinal shift, was typically 1.3% from the measured one (91 crystals) and the entropy at 298 K 1.2% (62), with nine in ten within about 6 and 4%, but one soft polar mode was 30% too low."}, "notes": ["The force constants are from frozen waves at 6 distinct wavevectors, on a superlattice that is at least 10 Å across.", "The LO–TO splitting is from Born charges and ε∞ found by perturbation theory with r²SCAN.", "The optical frequencies at Γ are without the shift of the longitudinal modes.", "The sums over the modes are given whether or not the crystal survives to each temperature, and leave out anharmonicity and thermal expansion.", "An instability between the calculated wavevectors could be missed, as could a weak one to a uniform strain.", "The Debye temperature is that of a Debye spectrum with the same mean frequency, and can lie far from the usual one, which rests on the sound waves.", "The dispersion's lines are in the reciprocal axes of the conventional cell, and run from Γ up to the wave that doubles the primitive cell. A point with * is interpolated, which is least sure for the lowest branches, and can make a real mode imaginary. At ζ = 0 the longitudinal modes have their shift for that direction.", "Wavevectors q are in the reciprocal axes of the conventional cell.", "The remaining notes are on the crystal's structure and ground state.", "The gap in r²SCAN is typically 20 to 30% too narrow, by our tests."], "values": {"has_imaginary_modes": false, "highest_frequency_cm-1": 947, "optical_frequencies_at_gamma_cm-1": [68, 75, 82, 87, 119, 133, 135, 166, 166, 169, 180, 190, 195, 204, 210, 212, 215, 220, 220, 224, 238, 250, 255, 264, 268, 278, 285, 287, 298, 305, 306, 332, 332, 347, 355, 371, 384, 386, 395, 414, 424, 430, 477, 491, 505, 560, 584, 599, 604, 615, 617, 646, 650, 671, 688, 758, 760, 760, 777, 785, 786, 792, 805, 828, 837, 851, 852, 902, 926], "highest_longitudinal_frequency_at_gamma_cm-1": 947, "frequencies_at_zone_boundary_cm-1": {"q = (1/2, 1/2, 0)": [48, 51, 73, 78, 86, 98, 108, 120, 136, 141, 154, 157, 169, 179, 186, 187, 198, 204, 220, 221, 230, 241, 243, 244, 249, 252, 266, 266, 275, 284, 292, 298, 301, 316, 319, 319, 329, 334, 384, 387, 402, 412, 427, 440, 470, 476, 494, 500, 578, 580, 590, 604, 629, 630, 649, 654, 658, 680, 755, 757, 765, 776, 788, 789, 801, 819, 848, 850, 860, 863, 904, 937], "q = (1, 0, 1/2)": [60, 64, 82, 84, 87, 94, 122, 125, 137, 145, 150, 154, 157, 181, 181, 187, 191, 203, 207, 216, 220, 223, 228, 229, 237, 247, 251, 253, 259, 262, 285, 293, 301, 308, 310, 312, 332, 369, 383, 393, 410, 417, 440, 452, 452, 460, 460, 461, 560, 570, 576, 597, 640, 644, 655, 655, 666, 682, 784, 786, 788, 802, 807, 811, 813, 819, 834, 841, 848, 866, 881, 907], "q = (1, 0, 0)": [71, 79, 85, 88, 89, 99, 111, 118, 121, 129, 140, 147, 155, 162, 172, 193, 195, 195, 229, 229, 234, 242, 242, 243, 261, 267, 268, 278, 278, 279, 283, 296, 297, 312, 316, 325, 325, 327, 382, 391, 411, 418, 433, 452, 460, 463, 484, 488, 572, 582, 595, 604, 639, 642, 645, 647, 658, 689, 747, 754, 767, 777, 784, 786, 801, 814, 846, 853, 869, 883, 895, 926], "q = (1/2, 1/2, 1/2)": [73, 85, 85, 89, 99, 109, 113, 128, 132, 137, 147, 152, 154, 162, 175, 183, 186, 192, 212, 212, 215, 218, 227, 236, 255, 256, 261, 262, 275, 278, 279, 282, 285, 290, 321, 328, 342, 349, 377, 382, 388, 401, 446, 451, 456, 468, 473, 480, 574, 577, 586, 602, 620, 621, 641, 661, 671, 686, 783, 783, 788, 790, 798, 811, 822, 825, 836, 837, 860, 860, 886, 909], "q = (0, 0, 1/2)": [75, 76, 80, 96, 108, 108, 110, 110, 117, 135, 143, 146, 152, 159, 164, 175, 187, 188, 206, 206, 229, 232, 233, 243, 246, 254, 261, 261, 261, 280, 292, 294, 312, 312, 320, 321, 341, 343, 374, 380, 384, 391, 424, 443, 456, 471, 487, 502, 556, 587, 588, 606, 611, 622, 645, 661, 667, 688, 784, 785, 790, 793, 796, 798, 803, 827, 828, 838, 839, 890, 904, 911]}, "dispersion_cm-1": {"(ζ, 0, 0)": {"ζ = 0": [0, 0, 0, 68, 75, 82, 87, 119, 135, 140, 166, 169, 180, 189, 195, 196, 204, 212, 215, 216, 220, 220, 224, 238, 254, 255, 268, 276, 278, 285, 293, 298, 305, 306, 332, 334, 347, 355, 384, 386, 395, 413, 424, 430, 460, 477, 491, 507, 560, 584, 603, 604, 615, 617, 646, 650, 671, 688, 759, 760, 760, 777, 786, 792, 798, 828, 837, 851, 852, 879, 910, 926], "ζ = 1/2*": [38, 52, 60, 78, 88, 97, 102, 118, 131, 146, 151, 163, 168, 171, 185, 190, 201, 205, 213, 216, 232, 236, 240, 244, 248, 252, 261, 268, 280, 286, 288, 307, 310, 316, 324, 332, 337, 341, 350, 380, 416, 418, 422, 455, 457, 474, 488, 496, 578, 579, 589, 606, 626, 632, 646, 648, 665, 686, 753, 757, 765, 776, 786, 790, 800, 820, 842, 853, 858, 881, 905, 926], "ζ = 1": [71, 79, 85, 88, 89, 99, 111, 118, 121, 129, 140, 147, 155, 162, 172, 193, 195, 195, 229, 229, 234, 242, 242, 243, 261, 267, 268, 278, 278, 279, 283, 296, 297, 312, 316, 325, 325, 327, 382, 391, 411, 418, 433, 452, 460, 463, 484, 488, 572, 582, 595, 604, 639, 642, 645, 647, 658, 689, 747, 754, 767, 777, 784, 786, 801, 814, 846, 853, 869, 883, 895, 926]}, "(0, ζ, 0)": {"ζ = 0": [0, 0, 0, 68, 75, 82, 87, 133, 135, 148, 166, 166, 171, 180, 190, 195, 204, 210, 215, 216, 220, 220, 238, 250, 251, 255, 264, 268, 285, 287, 289, 298, 306, 313, 332, 332, 355, 355, 371, 386, 395, 414, 424, 426, 455, 477, 503, 505, 560, 584, 599, 604, 617, 627, 646, 650, 671, 688, 758, 760, 760, 777, 785, 792, 805, 816, 837, 851, 852, 868, 902, 947], "ζ = 1/2*": [43, 52, 59, 77, 87, 106, 110, 114, 135, 147, 149, 158, 167, 168, 180, 192, 193, 201, 219, 227, 232, 233, 240, 247, 250, 259, 263, 272, 276, 289, 292, 293, 310, 321, 321, 331, 331, 340, 355, 376, 419, 428, 429, 434, 455, 472, 497, 497, 568, 582, 601, 607, 618, 646, 646, 651, 654, 684, 754, 757, 765, 776, 784, 789, 803, 814, 849, 849, 858, 871, 899, 940], "ζ = 1": [71, 79, 85, 88, 89, 99, 111, 118, 121, 129, 140, 147, 155, 162, 172, 193, 195, 195, 229, 229, 234, 242, 242, 243, 261, 267, 268, 278, 278, 279, 283, 296, 297, 312, 316, 325, 325, 327, 382, 391, 411, 418, 433, 452, 460, 463, 484, 488, 572, 582, 595, 604, 639, 642, 645, 647, 658, 689, 747, 754, 767, 777, 784, 786, 801, 814, 846, 853, 869, 883, 895, 926]}, "(0, 0, ζ)": {"ζ = 0": [0, 0, 0, 68, 75, 82, 87, 119, 133, 137, 166, 168, 169, 180, 190, 195, 210, 211, 212, 215, 220, 224, 236, 248, 250, 255, 264, 269, 278, 285, 287, 298, 305, 331, 332, 337, 347, 367, 371, 384, 386, 395, 414, 426, 430, 477, 491, 505, 560, 589, 599, 604, 615, 624, 646, 650, 671, 694, 758, 760, 764, 785, 786, 792, 805, 828, 837, 849, 852, 901, 902, 926], "ζ = 1/4*": [50, 53, 64, 93, 93, 98, 103, 111, 125, 140, 157, 158, 165, 170, 175, 179, 192, 199, 206, 208, 218, 226, 227, 243, 251, 260, 263, 264, 268, 288, 293, 306, 310, 314, 327, 329, 346, 353, 372, 383, 384, 392, 419, 436, 437, 478, 490, 504, 558, 588, 593, 607, 610, 622, 647, 657, 666, 690, 774, 778, 781, 785, 786, 792, 805, 827, 833, 845, 845, 896, 902, 919], "ζ = 1/2": [75, 76, 80, 96, 108, 108, 110, 110, 117, 135, 143, 146, 152, 159, 164, 175, 187, 188, 206, 206, 229, 232, 233, 243, 246, 254, 261, 261, 261, 280, 292, 294, 312, 312, 320, 321, 341, 343, 374, 380, 384, 391, 424, 443, 456, 471, 487, 502, 556, 587, 588, 606, 611, 622, 645, 661, 667, 688, 784, 785, 790, 793, 796, 798, 803, 827, 828, 838, 839, 890, 904, 911]}}, "density_of_states": {"bin_width_cm-1": 50, "percent_of_modes": [1, 7, 7, 9, 10, 11, 7, 4, 5, 5, 0, 4, 5, 4, 0, 8, 6, 4, 2]}, "mean_frequency_cm-1": 416, "mean_frequency_by_element_cm-1": {"Ca": 187, "La": 130, "Al": 492, "O": 457}, "debye_temperature_of_the_mean_frequency_K": 798, "widest_gap_cm-1": 53, "branch_groups": [{"branches": 48, "range_cm-1": [0, 507], "kinetic_energy_percent": {"O": 55, "Al": 20, "Ca": 12, "La": 12}}, {"branches": 9, "range_cm-1": [556, 671], "kinetic_energy_percent": {"O": 59, "Al": 41}}, {"branches": 1, "range_cm-1": [680, 694], "kinetic_energy_percent": {"Al": 56, "O": 43}}, {"branches": 14, "range_cm-1": [747, 947], "kinetic_energy_percent": {"O": 69, "Al": 30}}], "zero_point_energy_meV_per_atom": 77.4, "vibrational_free_energy_meV_per_atom": {"50 K": 77, "100 K": 76, "200 K": 67, "298 K": 52, "600 K": -27, "1000 K": -187}, "vibrational_entropy_J_per_K_mol_atoms": {"50 K": 1.2, "100 K": 4.4, "200 K": 11.6, "298 K": 17.9, "600 K": 32.1, "1000 K": 44.0}, "isochoric_heat_capacity_J_per_K_mol_atoms": {"50 K": 2.6, "100 K": 7.2, "200 K": 13.7, "298 K": 17.6, "600 K": 22.4, "1000 K": 24.0}, "isochoric_specific_heat_at_298_K_J_per_g_K": 0.569, "mean_on_site_force_constant_N_per_m": {"Ca": 99, "La": 187, "Al": 481, "O": 256}, "rms_displacement_along_one_axis_at_298_K_Å": {"Ca": 0.1, "La": 0.076, "Al": 0.07, "O": 0.097}, "rms_displacement_along_one_axis_at_0_K_Å": {"Ca": 0.053, "La": 0.034, "Al": 0.044, "O": 0.059}, "rms_displacement_by_axis_at_298_K_Å": {"Ca": {"a": 0.079, "b": 0.126, "c": 0.089}, "La": {"a": 0.089, "b": 0.065, "c": 0.073}, "Al": {"a": 0.07, "b": 0.07, "c": 0.07}, "O": {"a": 0.102, "b": 0.104, "c": 0.084}}}, "structure": {"cell": {"a": 10.894, "b": 11.169, "c": 5.151}, "sites": [["Ca", "4d", 0.1588, 0, 0], ["La", "4e", 0, 0.3353, 0.0237], ["Al", "4c", 0.25, 0.25, 0.5251], ["Al", "4d", 0.3523, 0, 0.5559], ["Al", "4e", 0, 0.1396, 0.4767], ["O", "2a", 0, 0, 0.3288], ["O", "2b", 0, 0.5, 0.6917], ["O", "4d", 0.3586, 0, 0.2191], ["O", "4e", 0, 0.1406, 0.813], ["O", "8f", 0.1238, 0.2151, 0.3284], ["O", "8f", 0.2126, 0.3755, 0.7154]], "relaxed_in": "r²SCAN", "starting_structure": "a calculated one from the Alexandria database"}, "ground_state": {"method": "r²SCAN", "program": "dft", "energy_above_hull_meV_per_atom": 13, "magnetic_order": "none"}, "notes_on_the_results": {"notes": ["The zone's boundary is listed only where a wave doubles the cell. The softest mode there has 43% of its kinetic energy on O and 38% on La. O moves furthest."]}, "run_times": {"this_property": ["r²SCAN single point (24 atoms, 64 k-points): 27 s on 4 vCPUs (AMD EPYC).", "r²SCAN single point, 181 runs: from 10 s (24 atoms, 64 k-points) to 33 s (48 atoms, 32 k-points) on 16 vCPUs, summing to 67 min.", "r²SCAN DFPT permittivity and Born charges with their ground state (24 atoms, 32 k-points, further k-points of its own for the field's response): 15 s on 16 vCPUs (AMD EPYC).", "phonopy, phonon spectrum and thermal properties from given force constants (24 atoms): 8 s on 4 vCPUs (Intel Xeon).", "phonopy, phonon density of states from given force constants (24 atoms): 2 s on 4 vCPUs (Intel Xeon).", "phonopy, phonon dispersion from given force constants (24 atoms): 2 s on 4 vCPUs (Intel Xeon).", "Together these used 18 vCPU-hours."]}}